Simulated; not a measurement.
{"title": "Selective deposition: Ru(EtCp)₂ [bis(ethylcyclopentadienyl)ruthenium] on a layer of the inhibitor ethanedithiol [1,2-ethanedithiol] on bare Ru(0001)", "layer": {"each_molecule_binds_by": "ethanedithiol → C₂H₅S₂* + ½ H₂", "molecules_in_the_full_cell": 5, "molecules_per_nm2": 3.2, "note": "The layer is taken as given here, whether or not it would form and last at a process's temperature."}, "notation": "A star marks what is bound to the surface, and an inhibitor's group is written as its formula in square brackets.", "series": [{"series": "Selective deposition: Ru(EtCp)₂ [bis(ethylcyclopentadienyl)ruthenium] on a layer of ethanedithiol [1,2-ethanedithiol] on each surface", "what_changes": "the surface"}, {"series": "Selective deposition: each precursor on a layer of ethanedithiol [1,2-ethanedithiol] on bare Ru(0001)", "what_changes": "the precursor"}, {"series": "Selective deposition: Ru(EtCp)₂ [bis(ethylcyclopentadienyl)ruthenium] on a layer of each inhibitor on bare Ru(0001)", "what_changes": "the inhibitor"}], "method": {"slab": "The slab was cut from the bulk crystal, with 4 atomic layers. The lowest 2 are held at the bulk's places. Its pattern was then repeated in a wider cell. Learned potentials proposed the layer's packing. For this record DFT relaxed all but the 50 held atoms of the slab's 145 (Ru₁₀₀C₁₀H₂₅S₁₀), in a periodic cell of 13.49 by 13.49 Å at 120° (1.57 nm²) that is 30 Å high. Those atoms and that height are the full layer's.", "dft": "Plane-wave PAW DFT, with a cutoff of 510 eV (around which the plane waves fade out), a 2×2 mesh of k-points shifted from Γ by 0.5 and 0.5 of a step, Gaussian smearing of 0.2 eV and a dipole correction. Each gas is one molecule in a box, at the same cutoff. Structures were converged on r²SCAN+rVV10's own forces, to 0.05 eV/Å, or at worst 0.1, unless a doubt says otherwise, by our optimiser, in which a learned potential only chooses the next point. Each energy is then a single point with a search for lower electronic states, magnetic ones included. The values in optB88-vdW and rev-vdW-DF2 are such single points on r²SCAN+rVV10's structures, and not those methods' own minima or saddles.", "search": "The structures were proposed by the potential PET-MAD (PET-MAD-S 1.6, learned from r²SCAN without spin), with D3(BJ) added. For binding, the whole precursor was dropped on the layer from up to 32 starts, and the lowest were briefly annealed with the layer. A reaction's own start counts as bound too, unless the potential's way in to it has a hump that would hinder it. A lower start behind such a hump is noted, or listed as a reaction if it binds by over 1.8 eV. Each search's energies count from the lowest, in DFT, of a few forms of the layer alone, among them any lower one that it had itself made. These reactions were searched, unless a note says otherwise: the sort that is fastest on the clean face and up to two others, at the roomiest places that the layer leaves, and the likeliest of a few sorts of attack on the inhibitor. For each, the precursor was lowered into the layer from up to 32 starts, held with its bonds half made, and annealed. The lowest structures were climbed to saddles, or scanned along those bonds. Where the top was low, the precursor was also drawn back out by stages, to look for a higher point on its way in. DFT then converged the best path's top and its products, but didn't follow the path between them. A saddle has a negative curvature in DFT along the reacting bonds, and may have soft unstable motions besides. Where none was reached, the top is a structure that springs held, without the springs' energy, which can lie above or below the true saddle. Where the way in has a top too, the values are for the one whose free energy at 500 K is estimated to be higher, and each rate takes whichever is higher by its own method and temperature. A second learned potential also annealed some of the best structures, and its structure is used where DFT found that clearly lower. A lower pose or path, or another reaction altogether, may exist.", "states": "All of these are r²SCAN+rVV10's, unless a key names another method. An atom's number is its place in the cell, and a bonded neighbour is any atom within about 1.3 times the sum of the covalent radii, which at a saddle can be a mere contact. Energies count from the surface before the step, with any arriving gas far away. The dipole is the whole cell's, and is positive where its positive end is on top. The room above a site is the mean distance to the inhibitors' nearest heavy atom from points 1.5, 3 and 4.5 Å above it, each counted up to 6 Å. Positions are those of the precursor and the atoms that hold it, with the vacuum along +z.", "rates": "Rates are by transition-state theory, from each named method's energies on r²SCAN+rVV10's structures, with a value for each temperature. The spread is the range of the methods' logarithms. rev-vdW-DF2 and optB88-vdW are close kin, so their agreement shows little. Gases are ideal, with their translation, rigid rotation, symmetry number and spin. Estimated vibrations come from a rule of ours, which turns a gas's rigid motions into soft vibrations and is fitted to calculated ones, so their prefactors are only typical ones. On 919 calculated states, most of them outside that fit, it misses the free energy's thermal part by 12% on average (about 13-fold in a rate at 280 °C), and by far more with bulky ligands, so it's shifted to match a like calculated state where there is one. For a bulky precursor that is bonded or reacting on an insulator's layer, that shift instead comes from fits of ours to how tightly its structure is held, made on about 4,000 calculated states. With each face left out in turn, they miss those states' thermal part by 5% on average (about threefold in a rate at 250 °C). They're less sure in the most crowded states, and at a top that is no saddle. On a conductor's layer the same fits are used, and are less sure, since they were made on insulators. They're corrected there by half of their mean miss on the clean face, for that precursor or else for others. Every site is taken to cover 0.2 nm², to match the calculated one, to ignore its neighbours and to trap each molecule that strikes it while it's empty. Desorption follows from that by detailed balance. “At once” marks a constant over kT/h, about 10¹³ s⁻¹, where this theory fails and no spread is given. A reaction's rate is how fast an unreacted site is converted for good, if that were its only reaction. A product can fall back until its by-product leaves, or until a further step uses it up, which is assumed to take a second. Only the time that a site spends unreacted is counted, so a rate can exceed that step's. An H atom that splits off an arriving molecule on a metal is assumed not to return. The rate includes the wait for a molecule, so it can't exceed the collisions, and methods that all reach that limit may still differ on the barrier. Tunnelling, other conformers and a weakly bound molecule's free gliding are left out, so the spread isn't the whole error. These are single steps on an ideal face, and not rates of growth."}, "known_errors": ["This method's transition states missed our check against measurements: r²SCAN+rVV10 put 18 of 19, mostly of small molecules on silicon and metals, lower against the gas than experiments do, and was off by 0.38 eV on average (76% of their mean size, or 3.7 decades in a rate at 250 °C), and rev-vdW-DF2 by 0.30 eV (59%). A second check judged r²SCAN+rVV10's mean errors by pass marks that we fixed beforehand. Its measurements are mostly of small molecules, and its desorptions mostly of weakly bound ones, near 200 K. The 55 free-energy barriers to desorption from metals were 22% off, mostly too high, which passes, but is no better than guessing one value for all (rev-vdW-DF2 was 30% off, mostly too low, and misses). Without Au and Ag r²SCAN+rVV10's error is 32%, which would miss. The 31 on bare oxides and graphite were 18% off, which passes (rev-vdW-DF2 was 29% off, and misses). The 20 prefactors of desorption were 1.5 decades off, mostly too high, which only just passes, but is no better than guessing one value for all. The 16 free-energy barriers to a first reaction on metals were 26% off, mostly too low, which misses (rev-vdW-DF2 was 26% off, mostly too low, and misses). The 14 free-energy barriers to a layer's decomposition on metals were 51% off, mostly too high, which misses, and is no better than guessing one value for all (rev-vdW-DF2 was 50% off, and misses). The worst was four times too high, in a perfect layer that left its fragments no free site, and 3 more layers gave no value. The 10 chances that a precursor reacts at a collision were 4.2 decades off, too high in 8, which misses, and is no better than guessing one value for all (rev-vdW-DF2 was 4.0 decades off, too high in 8, and misses). About half of those references are our estimates from the dose that saturates a face, whereas the calculation is for its best site. The 12 chances that H₂ or CH₄ reacts at a collision with a metal were 1.6 decades off, too high in 12, which passes (rev-vdW-DF2 was 1.0 decades off, too high in 10, and passes). The 43 full layers' densities were 27% off, which misses. On metals the outcome was right for 42 of 43 molecules that react on heating, and 18 of 27 that leave whole, which misses. Another 5 of its slowest cases hadn't ended. No rate was checked for a precursor of Mo, Ru or Hf, on a native oxide, or for any precursor on a layer.", "The layer is one packing in a small periodic cell, on an ideal slab, and a missing molecule repeats in every cell. A real layer has a range of gaps, and boundaries and dirt, and can spread aside to make room. A co-reactant can also change it, as by hydrolysing a silane's remaining ligands. So these numbers don't say whether a real film grows. No barrier in a layer has been checked against a measurement.", "Forty cases on layers were searched again, from another seed and with twice the effort. In r²SCAN+rVV10, 76 bound states moved by 0.06 eV on average (5% of the binding), and three were lower by 0.2 to 0.9 eV. 126 reactions' tops moved by 0.15 eV (13% of their mean distance from the gas's level): 12 were lower by 0.2 to 1.3 eV, and 14 higher by 0.2 to 1.0. So the fastest rate at 250 °C moved over a hundredfold on 17 of 75 faces. Both searches share their potentials and their rules for sites, and can miss the same path.", "Outside the rates, energies are electronic ones, extrapolated to no smearing, with no zero-point, thermal or entropy terms and no spin–orbit coupling. They hold for this slab and coverage, and the slab's size wasn't varied for this case.", "These are calculated steps on ideal slabs, and no forecast of whether or where a film grows, even where the methods agree. A rule that we built on such steps called 22 of 50 published cases of selective deposition rightly (44%), where always saying “no selectivity” gets 25."], "on_the_full_layer": {"the_layer_alone": {"room_above_the_roomiest_site_Å": 2.7, "work_function_eV": 2.4, "dipole_e_Å": 2.35}, "binding": {"value": {"quantity": "adsorption energy of the whole precursor, which is negative where it binds", "eV": {"r²SCAN+rVV10": -0.79, "optB88-vdW": -0.89, "rev-vdW-DF2": -0.66}, "agreement": "The slab's 3 methods with dispersion agree on the sign, and span 0.23 eV, or 29% of r²SCAN+rVV10's value."}, "held_by": "no bond or hydrogen bond, going by distances", "shortest_distances_Å": {"its C to an inhibitor's H": 2.37}, "height_of_its_Ru_above_the_undisturbed_layer's_highest_heavy_atom_Å": 3.3, "bader_charge_of_the_bound_molecule_e": 0.0}, "reactions": [{"sort": "scission of one of its C–H bonds"}, {"sort": "an attack at the inhibitor's own S–H"}], "not_searched": ["The clean face's reaction Ru(EtCp)₂ → Ru(EtCp)* + EtCp* wasn't searched here."], "rates": {"celsius": [150, 250, 350], "gas_pressure_Pa": 10, "log10_collisions_with_a_site_per_second": [4.2, 4.1, 4.1], "the_whole_molecule": {"vibrations": "estimated", "entropy_of_adsorption_J_per_mol_K_at_250_C_and_1_bar": -198, "desorption": {"log10_prefactor_per_second_at_250_C": 18.2, "arrhenius_activation_energy_eV_at_250_C": {"r²SCAN+rVV10": 0.68, "rev-vdW-DF2": 0.55, "optB88-vdW": 0.78}, "log10_rate_constant_per_second": {"r²SCAN+rVV10": [10.1, 11.7, 12.7], "rev-vdW-DF2": [11.7, 12.9, "at once"], "optB88-vdW": [8.9, 10.7, 11.9], "spread": [2.8, 2.2, null]}}, "log10_share_of_sites_taken_if_it_did_not_react": {"r²SCAN+rVV10": [-5.9, -7.5, -8.6], "rev-vdW-DF2": [-7.5, -8.8, -9.7], "optB88-vdW": [-4.7, -6.6, -7.8], "spread": [2.8, 2.2, 1.9]}}}}, "on_the_layer_with_one_molecule_missing": {"the_layer_alone": {"room_above_the_roomiest_site_Å": 4.0, "work_function_eV": 2.59, "dipole_e_Å": 2.21}, "binding": {"value": {"quantity": "adsorption energy of the whole precursor, which is negative where it binds", "eV": {"r²SCAN+rVV10": -1.24, "optB88-vdW": -1.41, "rev-vdW-DF2": -1.07}, "agreement": "The slab's 3 methods with dispersion agree on the sign, and span 0.34 eV, or 27% of r²SCAN+rVV10's value."}, "held_by": "no bond or hydrogen bond, going by distances", "shortest_distances_Å": {"its H to the face's Ru": 2.97}, "height_of_its_Ru_above_the_undisturbed_layer's_highest_heavy_atom_Å": 1.4, "bader_charge_of_the_bound_molecule_e": -0.09}, "reactions": [{"sort": "scission of one of its C–H bonds", "equation": "Ru(EtCp)₂ → C₁₄H₁₇Ru* + H*, by C–H scission", "outcome": "DFT converged a saddle, which in the learned potential leads from the whole precursor to the products. On the way in between the inhibitors, the potential found no hump that lay above both its own top of the reaction and a level 1.1 eV under the gas.", "values": [{"quantity": "energy of the saddle, from the layer and the gas apart", "eV": {"r²SCAN+rVV10": -0.65, "optB88-vdW": -0.56, "rev-vdW-DF2": -0.37}, "agreement": "The slab's 3 methods with dispersion agree on the sign, and span 0.28 eV, or 43% of r²SCAN+rVV10's value."}, {"quantity": "barrier, from the bound precursor to the saddle", "eV": {"r²SCAN+rVV10": 0.59, "optB88-vdW": 0.85, "rev-vdW-DF2": 0.7}, "agreement": "The slab's 3 methods with dispersion span 0.26 eV, or 44% of r²SCAN+rVV10's value."}, {"quantity": "that top less the same reaction's on the clean face, each from its own reactants apart, in its own cell and at its own best site, which needn't be the same one", "eV": {"r²SCAN+rVV10": 2.3, "optB88-vdW": 1.84, "rev-vdW-DF2": 2.15}, "agreement": "The slab's 3 methods with dispersion agree on the sign, and span 0.46 eV, or 20% of r²SCAN+rVV10's value."}, {"quantity": "reaction energy with all the products on the surface, from the layer and the gas apart", "eV": {"r²SCAN+rVV10": -1.48, "optB88-vdW": -1.24, "rev-vdW-DF2": -1.11}, "agreement": "The slab's 3 methods with dispersion agree on the sign, and span 0.37 eV, or 25% of r²SCAN+rVV10's value."}], "states": [{"state": "the reaction's top", "energy_eV": -0.65, "lengths_Å": {"C143–H152": 1.49, "H152–Ru89": 1.67, "C143–Ru89": 2.12}, "height_of_its_Ru_above_the_undisturbed_layer's_highest_heavy_atom_Å": 0.9, "bonded_neighbours_Å": {"Ru89": "H152 1.67, C143 2.12, 9 Ru at 2.64 to 2.76", "C143": "C142 1.44, C144 1.45, Ru89 2.12, Ru137 2.32", "H152": "Ru89 1.67"}, "bader_charges_e": {"Ru89": 0.08, "C143": -0.23, "H152": 0.0}, "work_function_eV": 2.6, "dipole_e_Å": 2.19}, {"state": "the products on the surface", "energy_eV": -1.48, "lengths_Å": {"C143–H152": 2.91, "H152–Ru89": 1.88, "C143–Ru89": 2.08}, "height_of_its_Ru_above_the_undisturbed_layer's_highest_heavy_atom_Å": 0.5, "bonded_neighbours_Å": {"Ru89": "H152 1.88, C143 2.08, 9 Ru at 2.62 to 2.77", "C143": "C142 1.46, C144 1.48, Ru89 2.08, Ru137 2.25, Ru84 2.42, Ru85 2.53", "H152": "Ru94 1.85, Ru93 1.88, Ru89 1.88"}, "bader_charges_e": {"Ru89": 0.21, "C143": -0.35, "H152": -0.27}, "work_function_eV": 2.58, "dipole_e_Å": 2.21}], "positions_Å": {"the reaction's top": "Ru89 1.40 5.45 12.48; Ru137 1.81 5.62 16.62; C138 2.51 3.62 16.32; C139 1.09 3.59 16.47; C140 0.28 2.84 17.48; C141 0.08 1.38 17.07; C142 0.54 4.33 15.37; C143 1.59 4.76 14.48; C144 2.82 4.37 15.14; H145 3.24 3.16 16.98; H146 0.77 2.88 18.46; H147 -0.69 3.34 17.59; H148 -0.27 1.33 16.03; H149 -0.65 0.89 17.71; H150 1.01 0.83 17.13; H151 -0.51 4.48 15.20; H152 1.56 6.16 13.98; H153 3.81 4.56 14.75; C154 0.77 7.00 17.95; C155 1.77 6.30 18.69; C156 1.51 5.45 19.90; C157 2.61 4.44 20.19; C158 3.03 6.63 18.12; C159 2.82 7.53 17.03; C160 1.41 7.77 16.93; H161 -0.29 6.97 18.15; H162 1.40 6.11 20.77; H163 0.55 4.94 19.78; H164 3.56 4.93 20.42; H165 2.77 3.79 19.33; H166 2.35 3.82 21.05; H167 3.99 6.27 18.45; H168 3.59 7.95 16.40; H169 0.92 8.40 16.19"}}], "not_searched": ["No further reaction was searched, since in the learned potential the precursor reacts freely with the face itself."], "rates": {"celsius": [150, 250, 350], "gas_pressure_Pa": 10, "log10_collisions_with_a_site_per_second": [4.2, 4.1, 4.1], "the_whole_molecule": {"vibrations": "estimated", "entropy_of_adsorption_J_per_mol_K_at_250_C_and_1_bar": -198, "desorption": {"log10_prefactor_per_second_at_250_C": 18.2, "arrhenius_activation_energy_eV_at_250_C": {"r²SCAN+rVV10": 1.13, "rev-vdW-DF2": 0.96, "optB88-vdW": 1.3}, "log10_rate_constant_per_second": {"r²SCAN+rVV10": [4.8, 7.4, 9.1], "rev-vdW-DF2": [6.8, 9.0, 10.5], "optB88-vdW": [2.7, 5.7, 7.7], "spread": [4.1, 3.3, 2.8]}}, "log10_share_of_sites_taken_if_it_did_not_react": {"r²SCAN+rVV10": [-0.7, -3.3, -5.0], "rev-vdW-DF2": [-2.6, -4.9, -6.4], "optB88-vdW": [0.0, -1.6, -3.6], "spread": [2.6, 3.3, 2.8]}}, "reactions": [{"equation": "Ru(EtCp)₂ → C₁₄H₁₇Ru* + H*, by C–H scission", "note": "By r²SCAN+rVV10 at 250 °C its H could return within a second, so its rate holds only if that H is carried off.", "vibrations": "estimated", "over_its_transition_state_from_the_bound_molecule": {"log10_prefactor_per_second_at_250_C": 13.0, "arrhenius_activation_energy_eV_at_250_C": {"r²SCAN+rVV10": 0.38, "rev-vdW-DF2": 0.49, "optB88-vdW": 0.64}, "log10_rate_constant_per_second": {"r²SCAN+rVV10": [8.4, 9.3, 9.9], "rev-vdW-DF2": [7.1, 8.2, 9.0], "optB88-vdW": [5.3, 6.8, 7.8], "spread": [3.1, 2.5, 2.1]}}, "log10_reverse_rate_constant_per_second": {"r²SCAN+rVV10": [3.7, 5.5, 6.7], "rev-vdW-DF2": [4.7, 6.3, 7.4], "optB88-vdW": [5.5, 6.9, 8.0], "spread": [1.8, 1.4, 1.3]}, "log10_chance_that_a_colliding_molecule_reacts_before_it_leaves": {"r²SCAN+rVV10": [0.0, 0.0, -0.1], "rev-vdW-DF2": [-0.2, -0.9, -1.5], "optB88-vdW": [0.0, 0.0, -0.3], "spread": [0.2, 0.9, 1.4]}, "log10_rate_per_site_per_second": {"r²SCAN+rVV10": [4.2, 4.1, 4.0], "rev-vdW-DF2": [4.0, 3.3, 2.6], "optB88-vdW": [4.1, 4.1, 3.8], "spread": [0.2, 0.8, 1.4]}}]}}, "run_times": ["annealing of the layer with the learned potential PET-MAD and D3(BJ), 2 runs (136 to 145 atoms): 729 to 854 s each on 16 vCPUs (AMD EPYC).", "search for the precursor's poses on the layer with the learned potential PET-MAD and D3(BJ), 2 runs (169 to 178 atoms): 1,062 to 1,453 s each on 16 vCPUs (AMD EPYC).", "search for the precursor's reaction in the layer with the learned potential PET-MAD and D3(BJ), 3 runs (169 to 178 atoms): 2,461 to 3,288 s each on 16 vCPUs (AMD EPYC, Intel Xeon).", "r²SCAN+rVV10 relaxation of a molecule in the DFT code, with the learned potential PET-MAD choosing the steps (33 atoms): 253 s on 16 vCPUs (AMD EPYC).", "r²SCAN+rVV10 single point of a molecule in the DFT code, with a search for lower electronic states (33 atoms): 33 s on 16 vCPUs (AMD EPYC).", "r²SCAN+rVV10 relaxation, with the learned potential PET-MAD choosing the steps, 15 runs (136 to 178 atoms): 63 to 2,486 s each on 16 vCPUs (AMD EPYC, Intel Xeon).", "anneals by molecular dynamics, and relaxations with a learned potential, and not DFT, 7 runs (169 to 178 atoms): 113 to 223 s each on one shared H100.", "r²SCAN+rVV10 single point, with a search for lower electronic states, 11 runs (136 to 178 atoms): 1,717 to 5,995 s each on 16 vCPUs (AMD EPYC, Intel Xeon).", "r²SCAN+rVV10 search for a saddle in the DFT code, with the learned potential PET-MAD choosing the steps, 6 runs (169 to 178 atoms): 429 to 1,790 s each on 16 vCPUs (AMD EPYC, Intel Xeon).", "r²SCAN+rVV10 relaxation of a molecule in the DFT code, with the learned potential PET-MAD choosing the steps (17 atoms): 179 s on 8 vCPUs (Intel Xeon).", "r²SCAN+rVV10 single point of a molecule in the DFT code, with a search for lower electronic states (17 atoms): 286 s on 8 vCPUs (Intel Xeon).", "rev-vdW-DF2 single point, with a search for lower electronic states, 11 runs (136 to 178 atoms): 781 to 3,441 s each on 16 vCPUs (AMD EPYC, Intel Xeon).", "optB88-vdW single point, with a search for lower electronic states, 11 runs (136 to 178 atoms): 759 to 2,869 s each on 16 vCPUs (AMD EPYC, Intel Xeon).", "rev-vdW-DF2 single point of a molecule in the DFT code, with a search for lower electronic states (33 atoms): 31 s on 16 vCPUs (Intel Xeon).", "optB88-vdW single point of a molecule in the DFT code, with a search for lower electronic states (33 atoms): 23 s on 16 vCPUs (AMD EPYC).", "rev-vdW-DF2 single point of a molecule in the DFT code, with a search for lower electronic states (17 atoms): 34 s on 8 vCPUs (Intel Xeon).", "optB88-vdW single point of a molecule in the DFT code, with a search for lower electronic states (17 atoms): 35 s on 8 vCPUs (Intel Xeon)."]}